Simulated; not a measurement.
{"formula": "MgAs2O6", "space_group": "P-31m", "property": "lattice thermal conductivity", "of": {"temperature_K": 300}, "method": {"name": "the phonons' Boltzmann equation with three-phonon, four-phonon and isotope scattering, and wave-like tunnelling between branches, on forces from r²SCAN", "program": "The DFT code, phono3py 4.13 and FourPhonon 1.3, with our own scripts for the force constants", "known_error": "In our test of r²SCAN near 300 K on 44 crystals that are bonded in three dimensions, it lay typically 13% above single crystals' measured values and 50% above polycrystals', and one in ten was off by a factor of 2."}, "notes": ["The conductivity is a mean over directions, for the perfect lattice as it is at 0 K, whether or not that survives to this temperature.", "The force constants were fitted to the forces in 100 randomly displaced supercells, with Born charges found by perturbation theory with r²SCAN.", "The strongest bonds set the cubic forces' share, which says little of a loosely held atom.", "The carriers' medians are weighted by the heat that each mode carries, and that of the free path needn't be the product of the other two. These medians follow whichever modes still carry the heat, so more scattering can raise them.", "The carriers' speed along a direction is only its part that way, and the figures that name no direction are of the mean.", "Branches are counted from the lowest at each wavevector.", "The phonons' mesh has 1,331 wavevectors, and a listed mode's share of the heat is that of all its equivalent wavevectors together. The modes nearest Γ also stand for the longer waves that the mesh misses, so their shares, and those of the lowest frequencies, depend on the mesh.", "Tunnelling between branches is in the conductivity, and is left out of the shares of the heat and of the medians.", "The grains' walls are taken to scatter every phonon. The values by axis within one grain include tunnelling.", "The crystal is taken as perfectly ordered, and any mixing of its elements on one kind of site, as in a solid solution, would usually lower the conductivity, and greatly if their masses differ widely.", "Wavevectors q are in the reciprocal axes of the conventional cell.", "The remaining notes are on the crystal's structure and ground state.", "The gap in r²SCAN is typically 20 to 30% too narrow, by our tests."], "caution": "The crystal's structure or ground state is in some doubt; see the notes after the results.", "structure": {"cell": {"a": 4.772, "c": 4.546}, "sites": [["Mg", "1a", 0, 0, 0], ["As", "2d", "1/3", "2/3", 0.5], ["O", "6k", 0.3631, 0, 0.2774]], "relaxed_in": "r²SCAN", "starting_structure": "a calculated one, made by putting other elements into a structure from the Materials Project or the Crystallography Open Database and relaxing it with the learned potential PET-OMat"}, "values": {"conductivity_W_per_m_K": 20, "conductivity_by_axis_W_per_m_K": {"a": 25, "b": 25, "c": 9.4}, "isotopically_pure_conductivity_W_per_m_K": 20, "conductivity_in_100_nm_grains_W_per_m_K": 13, "conductivity_by_axis_within_one_100_nm_grain_W_per_m_K": {"a": 16, "b": 16, "c": 5.8}, "frequency_below_which_heat_is_carried_in_100_nm_grains_cm-1": {"50%": 142, "90%": 372}, "percent_of_heat_by_the_lowest_three_branches_in_100_nm_grains": 70, "lattice_thermal_diffusivity_mm2_per_s": 7.0, "isochoric_heat_capacity_MJ_per_m3_K": 2.8, "heat_carriers": {"median_free_path_nm": 45, "median_speed_km_per_s": 4.3, "median_lifetime_ps": 10, "percent_of_heat_capacity_that_carries_half_the_heat": 1.8}, "heat_carriers_along_the_best_direction": {"median_speed_km_per_s": 3.5, "median_lifetime_ps": 9.7, "percent_of_heat_capacity_that_carries_half_the_heat": 1.2}, "heat_carriers_along_the_worst_direction": {"median_speed_km_per_s": 2.6, "median_lifetime_ps": 14, "percent_of_heat_capacity_that_carries_half_the_heat": 0.56}, "frequency_below_which_heat_is_carried_cm-1": {"50%": 126, "90%": 296}, "percent_of_heat_by_frequency_cm-1": {"0 to 50": 8, "50 to 100": 27, "100 to 150": 27, "150 to 200": 19, "200 to 250": 6, "250 to 300": 3, "300 to 350": 2, "350 to 400": 2, "400 to 450": 2, "over 450": 3}, "percent_of_heat_by_branch": {"1": 16, "2": 25, "3": 38, "4": 8, "5": 1, "6": 0, "7 to 27": 12}, "modes_that_carry_the_most_heat": [{"branch": 3, "at": "q = (1/11, 0, 0)", "equivalent_wavevectors": 6, "frequency_cm-1": 64, "speed_km_per_s": 8.6, "lifetime_ps": 42, "percent_of_heat": 6.0}, {"branch": 3, "at": "q = (1/11, 0, 1/11)", "equivalent_wavevectors": 12, "frequency_cm-1": 71, "speed_km_per_s": 7.7, "lifetime_ps": 17, "percent_of_heat": 3.4}, {"branch": 2, "at": "q = (1/11, 0, 1/11)", "equivalent_wavevectors": 12, "frequency_cm-1": 43, "speed_km_per_s": 4.4, "lifetime_ps": 38, "percent_of_heat": 2.4}, {"branch": 2, "at": "q = (1/11, 0, 0)", "equivalent_wavevectors": 6, "frequency_cm-1": 36, "speed_km_per_s": 4.8, "lifetime_ps": 44, "percent_of_heat": 2.0}, {"branch": 3, "at": "q = (2/11, 0, 1/11)", "equivalent_wavevectors": 12, "frequency_cm-1": 128, "speed_km_per_s": 7.8, "lifetime_ps": 12, "percent_of_heat": 1.9}, {"branch": 3, "at": "q = (1/11, 1/11, 1/11)", "equivalent_wavevectors": 6, "frequency_cm-1": 111, "speed_km_per_s": 7.8, "lifetime_ps": 21, "percent_of_heat": 1.7}, {"branch": 3, "at": "q = (2/11, 1/11, 1/11)", "equivalent_wavevectors": 12, "frequency_cm-1": 162, "speed_km_per_s": 7.2, "lifetime_ps": 14, "percent_of_heat": 1.6}, {"branch": 3, "at": "q = (2/11, 1/11, 0)", "equivalent_wavevectors": 12, "frequency_cm-1": 163, "speed_km_per_s": 7.5, "lifetime_ps": 12, "percent_of_heat": 1.6}], "heat_capacity_weighted_anharmonic_linewidth_percent_of_frequency": 0.89, "cubic_forces_at_classical_thermal_displacements_percent_of_harmonic": 10, "four_phonon_percent_of_heat_carrying_phonons_scattering": 4, "tunnelling_percent_of_conductivity": 1}, "ground_state": {"method": "r²SCAN", "program": "dft", "energy_above_hull_meV_per_atom": 0, "magnetic_order": "none"}, "notes_on_the_results": {"notes": ["The conductivity would be 4% higher without four-phonon scattering, and unchanged in the relaxation-time approximation.", "Our own correction for the longest sound waves, which phono3py's mesh samples poorly, gives 8% of the conductivity.", "By the fitted force constants, the lowest optical mode at Γ is 196 cm⁻¹, moving the atoms mostly along c, with 96% of its kinetic energy on As; and the lowest mode of the waves that double the cell, at A, is 90 cm⁻¹, moving the atoms mostly perpendicular to c, with 64% of its kinetic energy on As and 36% on O. A mode can be low because its atoms are heavy, so these shares needn't show which atom is held most loosely.", "A separate calculation of its harmonic spectrum, by frozen waves, found no imaginary mode at its own wavevectors.", "The remaining notes are on the crystal's structure and ground state.", "Learned potentials relaxed some other structures of this formula and put them higher, and DFT didn't calculate them, so one may still be lower."]}, "run_times": {"this_property": ["Drawing of randomly displaced supercells: 1 s on 4 vCPUs (Intel Xeon).", "r²SCAN single point, 102 runs: from 7 s (27 atoms, 9 k-points) to 23 s (45 atoms, 12 k-points) on 4 vCPUs (AMD EPYC), summing to 26 min.", "r²SCAN single point, 2 runs (45 atoms, 16 k-points): 7 to 10 s each on 16 vCPUs (AMD EPYC).", "r²SCAN DFPT permittivity and Born charges with their ground state (9 atoms, 5×5×5 k-mesh, further k-points of its own for the field's response): 15 s on 4 vCPUs (AMD EPYC).", "phono3py and FourPhonon, phonon Boltzmann transport with three-phonon scattering and randomly sampled four-phonon processes, after a fit of force constants to given forces (9 atoms, 1,331 three-phonon q-points): 4.8 min on 16 vCPUs (AMD EPYC).", "Together these used 3.1 vCPU-hours."]}}